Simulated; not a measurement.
{"formula": "RhGe", "space_group": "Pnma", "property": "relaxed structure and ground state", "method": {"name": "PBEsol", "program": "VASP 6.6.1", "in_general": "The crystal is relaxed with density functional theory in VASP, a plane-wave PAW code, using PBEsol, a GGA functional, with spin. DFT starts from a learned potential's guess (PET-MAD or PET-OMat) where that lies near the starting structure, and from the starting structure too where the guess goes far. A few collinear magnetic orders are tried wherever a moment survives, and the relaxation keeps the starting symmetry unless such an order lowers it. All this is at 0 K, for perfectly ordered crystals, without zero-point energy, spin–orbit coupling, a Hubbard U or long-range dispersion forces. VASP gives the energies, forces and stresses, and our own optimiser moves the atoms and the cell, with the stress corrected for the finite cutoff."}, "values": {"volume_Å3_per_atom": 14.83, "density_g_per_cm3": 9.83, "formation_energy_eV_per_atom": -0.581, "band_gap_eV": 0.0, "magnetic_order": "none"}, "structure": {"cell": {"a": 5.661, "b": 3.252, "c": 6.443}, "sites": [["Rh", "4c", 0.0051, 0.25, 0.2022], ["Ge", "4c", 0.192, 0.25, 0.5628]], "relaxed_in": "PBEsol", "starting_structure": "a measured one from the Crystallography Open Database", "before_relaxation": {"space_group": "Pnma", "cell": {"a": 5.7, "b": 3.25, "c": 6.48}, "sites": [["Rh", "4c", 0.007, 0.25, 0.202], ["Ge", "4c", 0.191, 0.25, 0.564]]}}, "measured": ["Measured at an unlisted temperature: a = 5.700 Å, b = 3.250 Å and c = 6.480 Å (Wyckoff, Crystal Structures, volume 1, 1963; COD 9008941). The relaxed volume is 1.2% smaller. In the measured cell, the relaxed fractional coordinates put every atom within 0.02 Å of its measured place."], "notes_on_the_results": {"notes": ["Relaxed RhGe: space group Pnma, 8 atoms in the primitive cell, 14.83 Å³ per atom, 9.83 g/cm³", "Neighbours: Rh has 6 Ge at 2.46 to 2.55 Å and 4 Rh (2 at 2.90 and 2 at 3.07 Å). Ge has 6 Rh at 2.46 to 2.55 Å and 2 Ge at 2.83 Å.", "Formation energy: −0.581 eV per atom, from fcc Rh (space group Fm-3m) and Ge (space group Fd-3m).", "Magnetism: no moments. No lower state came from starting with parallel spins.", "Band gap (PBEsol): none, so it is a metal. The density of states at the Fermi level, averaged over about 0.1 eV, is 0.50 per eV per atom."]}, "run_times": {"this_calculation": ["VASP, PBEsol single point, 4 runs (8 atoms): from 29 s (192 k-points, light settings) to 63 s (400 k-points) on 16 vCPUs, summing to 3.1 min.", "The learned potential PET-OMat, finite-difference Hessian to precondition DFT's relaxation, 2 runs (8 atoms): 10 to 12 s each on 4 vCPUs.", "VASP, PBEsol relaxation, 2 runs (8 atoms): 3.5 min (400 k-points, 4 steps) and 4.7 min (168 k-points, 6 steps) on 16 vCPUs.", "VASP, PBEsol single point with band energies (8 atoms, 360 k-points, bands at 184 k-points): 2.4 min on 16 vCPUs (AMD EPYC).", "Together these used 3.7 vCPU-hours."]}}